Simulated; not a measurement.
{"formula": "Rb2Cu3HgF12", "space_group": "C2/m", "property": "magnetic ground state among collinear orders", "method": {"name": "r²SCAN", "program": "dft", "known_error": "On oxides and halides that come out as metals without a U in our tests, it told rightly whether a magnet has a net moment or is an antiferromagnet in 25 of 44, and gave moments to 32 of 38 that have no magnetic order. Its competing phases and elements may have used any of our builds. Put on one zero, their energies agreed within 0.13 meV per atom in nine of ten, but about one magnetic run in fifty ended in another state."}, "notes": ["The moments are spins alone, and a site's is that within a sphere whose radius is about 0.4 of its atom's shortest bond.", "A label such as Cu2 counts that element's sites, in the structure's order.", "The values with spin–orbit coupling rest on a further run, with no atom moved and the spins started along c. All the others leave it out.", "The polarisation is averaged over about 0.1 eV.", "Without a U, r²SCAN can turn an insulating oxide or halide with moments into a metal.", "r²SCAN can give a metal moments that are too large, or that the real one lacks, and can choose the wrong order."], "caution": "Some of these results are doubtful; see the notes after them.", "values": {"magnetic_order": "ferrimagnetic", "kind_of_order_is_decided_in_this_method": false, "net_moment_μB_per_formula_unit": 1.52, "magnetisation_T": 0.067, "site_moments_μB": {"Cu2": 1.04, "Cu1": -1.04, "F2": 0.13, "F1": -0.1, "F4": 0.1}, "spin_polarisation_at_fermi_level_percent": 53, "with_spin_orbit": {"sizes_of_spin_moments_μB": {"Cu": 1.04}, "net_spin_moment_μB_per_formula_unit": 1.5}, "without_it_on_the_same_k_points": {"sizes_of_spin_moments_μB": {"Cu": 1.04}, "net_spin_moment_μB_per_formula_unit": 1.5}, "list_of_orders": [{"order": "spins opposed in 2/3 of the Cu–Cu pairs at 3.67 Å, 1/3 at 6.11 Å and 2/3 at 6.35 Å", "energy_meV_per_magnetic_atom": -29}, {"order": "the ground state's order (spins opposed in 2/3 of the Cu–Cu pairs at 3.67 Å, 2/3 at 6.11 Å and 2/3 at 6.35 Å)", "energy_meV_per_magnetic_atom": -29}, {"order": "spins opposed in 2/3 of the Cu–Cu pairs at 3.67 Å, 2/3 at 6.11 Å and 1/3 at 6.35 Å", "energy_meV_per_magnetic_atom": -16.5}, {"order": "spins opposed in 2/3 of the Cu–Cu pairs at 3.67 Å, 1/3 at 6.11 Å and 1/3 at 6.35 Å", "energy_meV_per_magnetic_atom": -16.4}, {"order": "parallel spins", "energy_meV_per_magnetic_atom": 0}]}, "structure": {"cell": {"a": 12.227, "b": 7.414, "c": 7.085, "beta": 123.81}, "sites": [["Rb", "4i", 0.3843, 0, 0.1075], ["Cu", "2a", 0, 0, 0], ["Cu", "4f", 0.25, 0.25, 0.5], ["Hg", "2c", 0, 0, 0.5], ["F", "4i", 0.1112, 0, 0.8978], ["F", "4i", 0.3017, 0, 0.5864], ["F", "8j", 0.0982, 0.1923, 0.2111], ["F", "8j", 0.1472, 0.2373, 0.6233]], "relaxed_in": "r²SCAN", "starting_structure": "a calculated one from the Alexandria database"}, "ground_state": {"method": "r²SCAN", "program": "dft", "energy_above_hull_meV_per_atom": 0}, "notes_on_the_results": {"notes": ["By their coarse meshes of k-points, the list's energies can be several meV off.", "The crystal's relaxation began in space group R-3m with 18 atoms in the primitive cell, and didn't keep that symmetry.", "The magnetic order is undecided, since the lowest states are too close to rank with confidence. One of them has opposed spins and no net moment, and the values are for another. Spins are opposed in all of the Cu1–Cu2 pairs at 3.64 Å and in none of the Cu2–Cu2 pairs at 3.71 Å. The pairs that F bridges at over 140° are Cu–F–Cu at 3.64 Å (145°), all opposed; and Cu–F–Cu at 3.71 Å (145°), all parallel.", "This is the lowest state found from eight collinear starts. The list's distances and energies, per Cu, are from rougher runs with fewer k-points, on the structure relaxed from parallel spins. With the two compared states relaxed and with the full k-points, this state lies 34 meV per Cu below parallel spins. The order that is lowest in the list ends 0.5 meV per Cu above this one. The list leaves out further states, from −4.0 up.", "By our own fit to the orders' energies, the Cu–Cu pairs at 3.67 Å favour opposed spins, yet this order has 1/3 of them parallel. So a non-collinear order, which this search leaves out, may be lower on the undistorted crystal, although this order's distortion can make up for that.", "The ground state's Fermi level lies about 0.5 eV above a gap of about 0.4 eV, with 1 electron between them for every 18 atoms. It isn't a half-metal: the majority spin has a gap of 0.83 eV, but the Fermi level lies 0.06 eV above it."]}}